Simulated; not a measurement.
{"formula": "NaTbS2", "space_group": "R-3m", "property": "infrared spectrum", "method": {"name": "r²SCAN, from the harmonic vibrations at Γ and the Born charges", "program": "our DFT code", "known_error": "In our tests of r²SCAN on 200 measured infrared and Raman lines of 41 crystals, half of the frequencies were within 1.6% and nine in ten within 7%, soft ones worst, but no intensity was compared with a measurement; none of those tests used our PAW files with 4f in the core."}, "notes": ["By symmetry, the optical modes are A1g + Eg, seen in Raman spectra alone; and 2A2u + 2Eu, seen in infrared spectra alone.", "Only a few kinds of bond are examined in naming a mode's motion, so it may also stretch others.", "The lines are at their harmonic, transverse frequencies. Stability away from Γ wasn't calculated. Intensities are areas, averaged over directions and for a mole of the formula as it's written. A relative one has the largest as 100, and is null where symmetry forbids the line. Brackets give the direction of the field that is absorbed. Only the main shares of the kinetic energy are given.", "The remaining notes are on the crystal's structure and ground state.", "Tb is calculated as trivalent, with its 4f electrons held in the core, so their moment and levels are left out. Its PAW file is pslibrary's, regenerated with an added f projector that was set by agreement with VASP.", "The gap in r²SCAN is usually too narrow, but the 4f levels that are left out, above all Pr's and Tb's, can really lie inside a wide gap, and make the real one narrower still."], "caution": "The crystal's structure or ground state is in some doubt; see the notes after the results.", "structure": {"cell": {"a": 3.99, "c": 19.867}, "sites": [["Na", "3a", 0, 0, 0], ["Tb", "3b", 0, 0, 0.5], ["S", "6c", 0, 0, 0.2431]], "relaxed_in": "r²SCAN", "starting_structure": "a calculated one from the Materials Project"}, "values": {"infrared_active_lines": 4, "strongest_line_cm-1": 184, "its_intensity_km_per_mol": 1170, "total_intensity_km_per_mol": 1525, "highest_polar_longitudinal_frequency_cm-1": 311, "lines": [{"frequency_cm-1": 119, "symmetry": "Eu (⊥ c)", "relative_intensity": 2, "raman_active": false, "kinetic_energy": "Na 75%, Tb 21%"}, {"frequency_cm-1": 182, "symmetry": "A2u (∥ c)", "relative_intensity": 17, "raman_active": false, "kinetic_energy": "Na 85%", "motion": "stretches Na–S"}, {"frequency_cm-1": 184, "symmetry": "Eu (⊥ c)", "relative_intensity": 100, "raman_active": false, "kinetic_energy": "S 70%, Na 15%", "motion": "stretches Tb–S and Na–S"}, {"frequency_cm-1": 219, "symmetry": "Eg", "relative_intensity": null, "raman_active": true, "kinetic_energy": "S 100%", "motion": "stretches Tb–S"}, {"frequency_cm-1": 241, "symmetry": "A2u (∥ c)", "relative_intensity": 12, "raman_active": false, "kinetic_energy": "S 61%, Tb 34%", "motion": "stretches Tb–S"}, {"frequency_cm-1": 278, "symmetry": "A1g", "relative_intensity": null, "raman_active": true, "kinetic_energy": "S 100%"}]}, "ground_state": {"method": "r²SCAN", "program": "our DFT code", "energy_above_hull_meV_per_atom": 0, "magnetic_order_without_4f_moments": "none"}, "notes_on_the_results": {"notes": ["The Born charges, as means over directions and each element's atoms, are 1.24 for Na, 3.54 for Tb and −2.39 for S. A line's dipole needn't follow from the mean Born charges, since their principal values run from 1.06 to 1.59 for Na, from 2.06 to 4.28 for Tb and from −2.67 to −1.83 for S.", "The remaining notes are on the crystal's structure and ground state.", "Learned potentials relaxed some other structures of this formula and put them higher, and DFT didn't calculate them, so one may still be lower."]}, "run_times": {"this_property": ["Our DFT code, r²SCAN DFPT Γ-point phonons, permittivity and Born charges with their ground state (4 atoms, 108 k-points, 256-point k-mesh for the field's response in a reduced basis, 400-point k-mesh for the sum of the electric susceptibility): 1.7 min on 4 vCPUs (AMD EPYC)."]}}